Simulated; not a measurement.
{"formula": "La2Y5", "space_group": "C2/c", "property": "magnetic ground state among collinear orders", "method": {"name": "r²SCAN", "program": "dft", "known_error": "On metals with no moment on V to Ni or in an f shell in our tests, it told rightly whether a magnet has a net moment or is an antiferromagnet in 4 of 7, gave moments to 7 of 18 that have no magnetic order, and made weak magnets' moments several times too large. Its competing phases and elements may have used any of our builds. Put on one zero, their energies agreed within 0.13 meV per atom in nine of ten, but about one magnetic run in fifty ended in another state."}, "notes": ["The moments are spins alone, and a site's is that within a sphere whose radius is about 0.4 of its atom's shortest bond.", "A label such as Y1 counts that element's sites, in the structure's order.", "r²SCAN can give a metal moments that are too large, or that the real one lacks, and can choose the wrong order."], "caution": "Some of these results are doubtful; see the notes after them.", "values": {"magnetic_order": "antiferromagnetic", "kind_of_order_is_decided_in_this_method": true, "net_moment_μB_per_formula_unit": 0.0, "site_moments_μB": {"La": [0.27, -0.27], "Y1": [0.38, -0.38], "Y2": [0.22, -0.22], "Y3": [0.11, -0.11]}, "list_of_orders": [{"order": "the ground state's order (spins opposed in all of the Y2–Y2 pairs at 3.56 Å, none of the La–La pairs at 3.57 Å and none of the Y2–Y2 pairs at 5.16 Å)", "energy_meV_per_magnetic_atom": -4.4}, {"order": "parallel spins (0.4 μB on Y)", "energy_meV_per_magnetic_atom": 0}, {"order": "parallel spins (no moment on La)", "energy_meV_per_magnetic_atom": 3.6}]}, "structure": {"cell": {"a": 16.144, "b": 6.454, "c": 9.498, "beta": 95}, "sites": [["La", "8f", 0.0744, 0.1685, 0.1119], ["Y", "4e", 0, 0.6585, 0.25], ["Y", "8f", 0.1473, 0.3399, 0.4673], ["Y", "8f", 0.2132, 0.1686, 0.8205]], "relaxed_in": "r²SCAN", "starting_structure": "a calculated one from the Alexandria database"}, "ground_state": {"method": "r²SCAN", "program": "dft", "energy_above_hull_meV_per_atom": 22}, "notes_on_the_results": {"notes": ["By their coarse meshes of k-points, the list's energies can be several meV off.", "Spins are opposed in all of the Y2–Y2 pairs at 3.52 Å and in none of the Y1–Y2 pairs at 3.64 Å.", "This is the lowest state found from 32 collinear starts. The list's distances and energies, per magnetic atom, are from rougher runs with fewer k-points, on the structure relaxed from parallel spins. With the two compared states relaxed and with the full k-points, this state lies 13.1 meV per magnetic atom below parallel spins. The list leaves out further states, from +9.3 up. The atoms that count as magnetic here are all of the La and 3/5 of the Y."]}}